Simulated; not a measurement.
{"formula": "TlTaS3", "space_group": "Pnma", "property": "doping limits", "method": {"name": "r²SCAN supercells of the charged native defects, at one k-point, corrected for their size, and set against HSE06's band edges", "program": "VASP 6.6.1, with our DFT code for the band edges and the permittivity, and pydefect 0.10.1 for the correction", "known_error": "Where two crystals' limits differed by 0.75 eV or more, the one with the lower value had reached the higher measured carrier density in 26 of 26 p-type pairs, mostly against three oxides, and 36 of 47 n-type ones, and in wide gaps the limits can be too hopeful by 0.7 eV or more."}, "notes": ["A limit is the Fermi level at which the first of these native defects costs nothing, and says nothing of whether a dopant dissolves or is shallow."], "caution": "The crystal's structure or ground state is in some doubt; see the notes after the results.", "values": {"host_band_gap_eV": 1.09, "p_type_limit_above_valence_band_eV": 0.43, "n_type_limit_below_conduction_band_eV": -0.14, "growth_for_these_limits": "the best for each doping"}, "structure": {"cell": {"a": 9.34, "b": 3.519, "c": 14.456}, "sites": [["Tl", "4c", 0.0253, 0.25, 0.1726], ["Ta", "4c", 0.3389, 0.25, 0.9305], ["S", "4c", 0.2461, 0.25, 0.7875], ["S", "4c", 0.3082, 0.25, 0.5], ["S", "4c", 0.479, 0.25, 0.0982]], "relaxed_in": "r²SCAN", "starting_structure": "a measured one from the Crystallography Open Database"}, "ground_state": {"method": "r²SCAN", "program": "our DFT code", "energy_above_hull_meV_per_atom": 0, "magnetic_order": "none"}, "notes_on_the_results": {"notes": ["The limits are from vacancies of Tl, Ta and S; interstitial Tl, Ta and S; the antisites S on Ta, S on Tl, Ta on S, Ta on Tl and Tl on S. Net charges are in brackets, with any spin. With its electrons paired, each is taken at its usual charges, or, if it has none, at growing charges of both signs, up to one that is too great for it, and beyond 4 only as far as its ions' full charges lead. Unpaired electrons are tried where one of those states has a level for them. A listed state needn't be the defect's stable one anywhere in the gap, and at a high charge may include carriers that the host traps beside it. The supercell has 60 atoms, and its images lie 10.0 Å apart. There, at one mean-value k-point, away from Γ, VASP relaxed 112 defect structures with PBEsol, and then, with r²SCAN, each defect's best at each charge that it held. A relaxation stops, often at its first step in the second functional, once it is predicted to gain under 4 meV more in the first or 8 meV in the second, and that gain is counted. One that runs out of steps may have up to 50 meV left. The size correction (after Kumagai and Oba) uses a static permittivity of 20 to over 200 by axis.", "Aligned by the mean electrostatic potential, HSE06's valence-band top lies 0.21 eV below r²SCAN's, and its conduction-band bottom 0.16 eV above r²SCAN's, whose gap is 0.73 eV with the supercell's settings. These values leave out spin–orbit coupling, which hardly changes the ground state's gap. The chemical potentials are bounded by the crystal's competing phases, calculated in our DFT code with r²SCAN at 0 K. Any lower form of its own formula is ignored.", "p-type limit: 0.43 eV, counted from the valence-band top into the gap. With the Fermi level there, Tl on S (3+) costs nothing. This is in the growth that favours p-type doping most, with chemical potentials, counted from the elements at 0 K, of −1.02 eV for Tl, −3.79 eV for Ta and 0.00 eV for S, in equilibrium with elemental S and solid TaS₃.", "In that growth, with the Fermi level at the valence-band top, the formation energies, in the order in which the donors would pin it, are −1.29 eV for Tl on S (3+), −0.74 eV for the S vacancy (2+), −1.83 eV for interstitial Ta (5+), −0.87 eV for S on Tl (3+), −1.07 eV for Ta on Tl (4+), −0.48 eV for interstitial Tl (3+), −0.63 eV for interstitial Tl (4+, spin 1/2), −0.37 eV for interstitial Ta (4+, spin 1/2), −0.62 eV for Ta on S (7+), 0.13 eV for Ta on S (6+, spin 1/2), 0.77 eV for Ta on S (5+), 0.37 eV for interstitial Tl (2+, spin 1/2), 0.38 eV for S on Tl (2+, spin 1/2), 0.75 eV for Tl on S (2+, spin 1/2), 1.54 eV for Ta on S (4+, spin 1/2), 0.40 eV for S on Tl (+), 2.60 eV for Ta on S (3+), 1.00 eV for interstitial Tl (+), 2.03 eV for Tl on S (+), 4.60 eV for Ta on S (2+, spin 1/2), 2.42 eV for S on Ta (+) and 5.70 eV for Ta on S (+). For a lower form of Ta on S (+) there is only a rough estimate from PBEsol, by which it would pin the Fermi level later. Tl on S (3+) has 5 S at 3.02 to 3.50 Å and 4 Tl at 3.36 to 3.62 Å, where S had 1 Ta at 2.24 Å, 4 Tl at 3.14 to 3.23 Å and 2 S at 3.52 Å (of which 1 Ta is now 4.01 Å away), and lies 1.0 Å off the site, and one Ta atom has moved 0.7 Å away from the defect's site.", "n-type limit: −0.14 eV, counted from the conduction-band bottom into the gap, and so inside the band. Only with the Fermi level there would the Tl vacancy (−) cost nothing. By HSE06's edges that is too near the edge to tell whether n-type doping is hindered. This is in the growth that favours n-type doping most, with chemical potentials, counted from the elements at 0 K, of −0.69 eV for Tl, −2.96 eV for Ta and −0.38 eV for S, in equilibrium with solid TlTa₃S₆ (structure by analogy) and solid Tl₃TaS₄ (structure by analogy). The limit depends on how stable solid TlTa₃S₆ and solid Tl₃TaS₄ really are, for which only a predicted structure was used.", "In that growth, with the Fermi level at the conduction-band bottom, the formation energies, in the order in which the acceptors would pin it, are 0.14 eV for the Tl vacancy (−), 1.35 eV for the Ta vacancy (5−), 2.09 eV for the Ta vacancy (4−, spin 1/2), 2.64 eV for interstitial S (2−), 2.07 eV for S on Ta (−), 2.69 eV for Tl on S (−) and 6.22 eV for Ta on S (−). Around the Tl vacancy (−), its 8 nearest S (at first 3.14 to 3.43 Å away) move by under 0.05 Å on average, and its 2 nearest Tl (at first 3.52 Å away) move about 0.2 Å inwards.", "S on Ta (3+) and S on Ta (2+) are left out, since each doesn't hold that charge here, and takes electrons from the valence band or from distant atoms. The S vacancy (2−), the S vacancy (−), interstitial S (−), S on Ta (3−), S on Ta (2−), Ta on S (3−), Ta on S (2−), Tl on S (3−) and Tl on S (2−) are left out, since each doesn't hold that charge here, and gives electrons to the conduction band or to distant atoms. Whether a defect holds a charge was tested only in PBEsol or r²SCAN, so a state that is left out might be held with the Fermi level between r²SCAN's band edge and HSE06's. The n-type limit lies beyond r²SCAN's own band edge, so such a state could pin the Fermi level sooner. A hole or an electron in a wide orbital that is made of a band's own states is taken to move with that band's edge from r²SCAN to HSE06. The formation energies above include that change, which is 0.16 eV for interstitial Ta (4+, spin 1/2), 0.21 eV for interstitial Tl (4+, spin 1/2), 0.42 eV for S on Ta (+), 0.16 eV for S on Tl (2+, spin 1/2), 0.31 eV for Tl on S (+) and 0.31 eV for Tl on S (−).", "The remaining notes are on the crystal's structure and ground state.", "Without spin–orbit coupling, a narrow gap in r²SCAN of a compound of Sb, Te, Hg or Tl can be too wide as well as too narrow."]}, "run_times": {"this_property": ["Our DFT code, r²SCAN single point (20 atoms, 20 k-points): 9 s on 4 vCPUs (AMD EPYC).", "Our DFT code, r²SCAN single point (20 atoms, 84 k-points): 19 s on 4 vCPUs (AMD EPYC).", "Our DFT code, HSE06 single point with band energies (20 atoms, 32 k-points, bands at 3 k-points): 2.1 min on 32 vCPUs (AMD EPYC).", "Our DFT code, HSE06 single point (20 atoms, 32 k-points): 93 s on 32 vCPUs (AMD EPYC).", "Our DFT code, r²SCAN single point with band energies (20 atoms, 48 k-points, bands at 4 k-points): 17 s on 4 vCPUs (AMD EPYC).", "Our DFT code, r²SCAN DFPT Γ-point phonons, permittivity and Born charges with their ground state (20 atoms, 84 k-points, 384-point k-mesh for the density and further k-points of its own for the field's response): 4.6 min on 16 vCPUs (AMD EPYC).", "Our DFT code, r²SCAN DFPT Γ-point phonons with their ground state (20 atoms, 330 k-points): 4.2 min on 16 vCPUs (AMD EPYC).", "pydefect, finite-size charge corrections, 142 runs: 2 to 4 s each on 4 vCPUs, summing to 8.4 min.", "Its runs, timed or not, include those on the perfect crystal, and any on an element, but not those behind its hull of competing phases."]}}